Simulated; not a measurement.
{"series": "Competing phases: rutile TiO₂ with n times 1 Zn for Ti and 1 interstitial Zn, in the lowest arrangement found, stress-free", "what_changes": "the share", "about": "These values are gathered from the members' own records, and the series may have further members that aren't given here. A pair of members is compared in the methods that have both. The methods disagree on it if two put it in opposite orders, each by more than any stated margin, and it's otherwise too close to tell if one is within that margin. Signs are counted likewise. A percentage is null where the mean size is within the margin. Agreement between methods doesn't show that they're right.", "quantities": [{"quantity": "the anatase phase's energy over the rutile one's, in meV per formula unit", "methods_and_checks": [{"for": ["n = 0"], "about": "DFT in VASP at 0 K, in small ordered cells, from structures that the learned potential PET-MAD proposed. Each functional has its own relaxations, but for HSE06, which is on the r²SCAN+rVV10 structures. Of the checks against measurements that bear on such cells, r²SCAN+rVV10 passed none and missed 1, as the members' records say. Every method here puts undoped anatase, brookite and α-PbO₂-type TiO₂ below rutile, though all three are measured to lie above it."}, {"for": ["n = 1 in 16 formula units, Ti₁₅Zn₂O₃₂", "n = 1 in 8 formula units, Ti₇Zn₂O₁₆"], "about": "DFT in VASP at 0 K, in small ordered cells, from structures that the learned potential PET-MAD proposed. Each functional has its own relaxations, but for HSE06, which is on the r²SCAN+rVV10 structures. Of the checks against measurements that bear on such cells, r²SCAN+rVV10 passed none and missed 1, as the members' records say. A doped cell is one arrangement in one shape of cell, either of which can decide the sign of a change. Every method here puts undoped anatase, brookite and α-PbO₂-type TiO₂ below rutile, though all three are measured to lie above it."}], "members": [{"member": "n = 0", "r²SCAN+rVV10": -4.3, "PBEsol": -62.8, "LDA": -34.6, "HSE06": -91.3}, {"member": "n = 1 in 16 formula units, Ti₁₅Zn₂O₃₂", "r²SCAN+rVV10": 12.2, "PBEsol": -40.5, "LDA": -15.1, "HSE06": -72.9}, {"member": "n = 1 in 8 formula units, Ti₇Zn₂O₁₆", "note": "The rutile cell ends in another form in PBEsol than in r²SCAN+rVV10 and the LDA, so their values are for different structures, in which some distances differ by about 0.9 Å or more, even at one volume. The functionals end in different forms of the rutile cell, whose framework's bonds number 48 in r²SCAN+rVV10, 44 in PBEsol and 48 in the LDA.", "r²SCAN+rVV10": 2.0, "PBEsol": -42.0, "LDA": -20.4, "HSE06": -72.7}], "agreement": {"margin": 1.5, "all methods": {"on_each_member's_sign": {"agree": 1, "disagree": 2}, "on_each_pair's_order": {"agree": 2, "disagree": 0, "too_close_to_tell": 1}}, "PBEsol against r²SCAN+rVV10": {"on_each_member's_sign": {"agree": 1, "disagree": 2}, "on_each_pair's_order": {"agree": 2, "disagree": 0, "too_close_to_tell": 1}, "mean_difference": -51.7, "mean_absolute_difference_as_percent_of_the_mean_size": 838.9, "mean_absolute_difference_in_changes_between_members_as_percent_of_their_mean_size": 87.9}, "LDA against r²SCAN+rVV10": {"on_each_member's_sign": {"agree": 1, "disagree": 2}, "on_each_pair's_order": {"agree": 3, "disagree": 0}, "mean_difference": -26.7, "mean_absolute_difference_as_percent_of_the_mean_size": 432.4, "mean_absolute_difference_in_changes_between_members_as_percent_of_their_mean_size": 47.9}, "HSE06 against r²SCAN+rVV10": {"on_each_member's_sign": {"agree": 1, "disagree": 2}, "on_each_pair's_order": {"agree": 2, "disagree": 0, "too_close_to_tell": 1}, "mean_difference": -82.3, "mean_absolute_difference_as_percent_of_the_mean_size": 1334.1, "mean_absolute_difference_in_changes_between_members_as_percent_of_their_mean_size": 74.5}}}]}